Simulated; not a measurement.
{"formula": "Cs3Eu2Cl9", "space_group": "P-3m1", "property": "Bader charges", "method": {"name": "r²SCAN+rVV10, with Bader's analysis of the density", "program": "our DFT code", "known_error": "In our tests on over 100 crystals, our DFT code's and VASP's mean charges of an element differed by 0.01 e in the median, and by about 0.3 e at most, in perchlorates, where our DFT code's match a calculation with all the electrons."}, "notes": ["A Bader charge is not an oxidation state: in a salt it's usually smaller, and in an alloy it also counts how the atoms share the space.", "Our own script averages the atoms' charges, and gives any maximum of the density on a bond between two like atoms of a non-metal or metalloid to those atoms.", "The remaining notes are on the crystal's structure and ground state.", "r²SCAN puts Eu's filled 4f levels too high, which narrows the gap of a compound of divalent Eu or closes it, and its volume can be 5% too small. It also binds trivalent Eu too weakly, by about 0.6 eV for each Eu atom beyond its usual error, in our test against measurement.", "Beside the open 4f shell of trivalent Ce, Eu or Yb, the gap in r²SCAN+rVV10 usually opens at the 4f levels, and was 4 to 8 times too narrow in our tests on five oxides.", "r²SCAN+rVV10 can choose the wrong magnetic order, or give one to a crystal that really has none."], "caution": "The crystal's structure or ground state is in some doubt; see the notes after the results.", "structure": {"cell": {"a": 7.538, "c": 9.242}, "sites": [["Cs", "1a", 0, 0, 0], ["Cs", "2d", "1/3", "2/3", 0.3511], ["Eu", "2d", "1/3", "2/3", 0.8164], ["Cl", "3e", 0.5, 0, 0], ["Cl", "6i", 0.1633, 0.8367, 0.6718]], "relaxed_in": "r²SCAN+rVV10", "starting_structure": "a calculated one, made by putting other elements into a structure from the Materials Project or the Crystallography Open Database and relaxing it with the learned potential PET-OMat"}, "values": {"mean_charges_e": {"Cs": 0.88, "Eu": 1.96, "Cl": -0.73}, "mean_basin_volumes_Å3": {"Cs": 38.8, "Eu": 16.6, "Cl": 33.8}}, "ground_state": {"method": "r²SCAN+rVV10", "program": "our DFT code", "energy_above_hull_meV_per_atom": 32, "magnetic_order": "ferromagnetic", "kind_of_order_is_decided_in_this_method": false}, "notes_on_the_results": {"notes": ["The remaining notes are on the crystal's structure and ground state.", "The crystal's relaxation began in space group P321 with 14 atoms in the primitive cell, and ended within 0.03 Å of the higher symmetry of space group P-3m1.", "Another structure of this formula, one built by analogy with a form of Cs₃Y₂Cl₉, in space group R-3c, lies 16 meV per atom below the crystal.", "Its Eu has a moment of about 6 μB, which marks it as trivalent, or nearly so. The real trivalent ion has no moment in its ground state, since its orbital moment, which is left out here, cancels its spin. r²SCAN+rVV10 also puts its one empty majority-spin 4f level at or just above the Fermi level, which closes any real gap or makes it far too narrow.", "The magnetic order is undecided, since the lowest states are too close to rank with confidence."]}, "run_times": {"this_property": ["Our DFT code, r²SCAN+rVV10 single point with Bader charges (14 atoms, 100 k-points, spin-polarised): 2.4 min on 16 vCPUs (Intel Xeon)."]}}